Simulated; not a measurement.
{"fragment": "SiHCl2", "formula": "SiHCl2", "face": "tetragonal MoSi₂(112)", "about": "Part of a network of reactions for the thermal atomic layer deposition of MoSi2 on itself. The slab was cut from the crystal at rev-vdW-DF2's lattice (a = 3.215, c = 7.867 Å), and is 8.3 Å thick, with its lowest 57% of atoms held and Si outermost. In rev-vdW-DF2 it had the lowest surface energy of 19 endings of 9 low-index faces that aren't polar, each in its smallest cell, at chemical potentials midway between those of the film's equilibria with its two neighbouring solids. In rev-vdW-DF2's tests of this slab with Cl, CO and an adatom, a finer k-mesh than the energies' moved an energy of adsorption by up to 0.02 eV (1.8%), a wider cell (where the site was the same) by 0.03 eV (2.3%), and more held layers by 0.09 eV (7.4%), where the percentages are of those energies' mean size. Its outer atoms shift off their symmetric places, in patterns that lie within 0.02 eV a cell of one another. The film is taken to be this form of the crystal, though it may grow in another, or be amorphous.", "method": "Plane-wave PAW DFT. rev-vdW-DF2 made the structures and vibrations, from starts that learned potentials proposed, and r²SCAN+rVV10, optB88-vdW and RPBE are single points on those structures. optB88-vdW is close kin to rev-vdW-DF2, so their agreement shows little, and RPBE has no dispersion, so it binds large fragments too weakly. A star marks what is adsorbed. Each fragment is alone in its cell on a clean face, where a film that grows is crowded and rough. Energies are electronic, with no zero-point energy unless they say so. The slab is Mo24Si60, with its lowest 48 atoms held, in a cell of 1.24 nm² by 25 Å, with a dipole correction. Its k-mesh is 2×2 shifted for structures and 3×3 for energies, which are extrapolated from a Gaussian smearing of 0.2 eV. Each energy had a search for lower electronic states. rev-vdW-DF2's also tested for a magnet, and the other methods have spin only where it found one. Free molecules and solids were relaxed in rev-vdW-DF2 too, in cells and meshes of their own, and each method has one cutoff for them and the slab. Atoms count as bonded within 1.22 times the sum of their covalent radii plus 0.1 Å, and hollows of different stacking aren't told apart. Wavenumbers are with the slab held still, so by the reduced mass the stretch of a bond to one of its atoms is too low, by up to about half where that atom is much the lighter.", "search": "The learned potential PET-MAD relaxed 112 starts, which were made by docking it at random sites. It then tried 64 changes to the lowest. Another learned potential relaxed 144 more starts. DFT relaxed 5 of the proposed structures.", "known_errors": ["Against 9 binding energies of H, O and small molecules on Ru, Rh and Ir, derived from measurements, the mean absolute error was 0.33 eV (29% of the mean size) in rev-vdW-DF2, 0.49 (43%) in r²SCAN+rVV10, 0.33 (29%) in optB88-vdW and 0.29 (25%) in RPBE. In rev-vdW-DF2, all of them were too strong. RPBE's error is mostly that of NH₃ and two alkanes, which it binds too weakly or not at all. In rev-vdW-DF2, 7 differences between them of over 0.2 eV (0.61 on average) were 25% off, and 100% had the right sign. So rev-vdW-DF2 missed our pass mark (0.2 eV and 25%, with differences under 50% off and 85% right in sign). Trends between faces are barely tested. No measured case had a halogen, a precursor or a large ligand, or was on Mo or a compound.", "A random 75 early fragments were searched again, about three times as hard and from another seed. In rev-vdW-DF2 that found a state over 0.1 eV lower (3% of a mean formation energy) in 6 of them, by at most 0.8 eV. The larger ones among them had had about 50 to 65 starts on PET-MAD, where later ones have 112."], "first_starts_that_became_something_else_on_PET-MAD": {"SiHCl* + Cl*": 28, "SiH* + 2 Cl*": 2}, "formation_energy_eV": {"reaction": "2 HCl(g) + SiH4(g) → SiHCl2* + 2.5 H2(g)", "rev-vdW-DF2": -2.61, "r²SCAN+rVV10": -2.74, "optB88-vdW": -2.72, "RPBE": -1.91, "range": "0.83 eV, 33% of their mean size (0.13 eV without RPBE)", "signs": "agree"}, "in_rev-vdW-DF2": {"bonded": "Si to 1 Si", "bonds_to_the_slab_Å": {"Si2–Si(s)": [2.34]}, "own_bonds_Å": {"Cl1–Si2": 2.08, "Si2–H3": 1.49, "Si2–Cl4": 2.08}, "bader_charge_e": -0.19, "bader_charges_e": {"Cl1": -0.75, "Si2": 1.93, "H3": -0.62, "Cl4": -0.75}, "work_function_eV": {"clean": 4.58, "with_it": 4.88}, "largest_move_of_a_slab_atom_Å": 0.1, "wavenumbers_cm-1": "18 24 26 100 101 188 297 481 521 692 733 2145", "poses_and_their_eV_above_it_on_the_structures_mesh": [["Si to 1 Si", 0.0], ["Si to 1 Si", 0.02]], "structure_Å": "Cl1 0.00 0.00 2.97; Si2 0.71 -1.88 2.43; H3 -0.05 -2.88 3.23; Cl4 2.70 -2.03 3.03; Si(s) 0.66 -2.06 0.10"}, "doubts": ["Some of these results are doubtful; see the notes after them."], "notes_on_the_results": {"doubts": ["In DFT 1 of its 5 starts didn't stay whole, and the lowest of those became SiHCl* + Cl*, so this minimum may be a high and short-lived one, whose energy is no guide to how strongly the face binds it."]}, "run_times": ["a search for a fragment's poses with the learned potential PET-MAD (88 atoms): 485 s on 16 vCPUs (AMD EPYC).", "relaxations with a learned potential, and not DFT (88 atoms): 15 s on one shared H100.", "rev-vdW-DF2 relaxation of a slab, 6 runs (84 to 88 atoms): 23 to 217 s each on 16 vCPUs (AMD EPYC).", "rev-vdW-DF2 single point on a slab, with a search for lower electronic states, 3 runs (84 to 88 atoms): 16 to 248 s each on 16 vCPUs (AMD EPYC).", "r²SCAN+rVV10 single point on a slab, with a search for lower electronic states, 2 runs (84 to 88 atoms): 92 to 112 s each on 16 vCPUs (AMD EPYC).", "optB88-vdW single point on a slab, with a search for lower electronic states, 2 runs (84 to 88 atoms): 29 to 46 s each on 16 vCPUs (AMD EPYC).", "RPBE single point on a slab, with a search for lower electronic states, 2 runs (84 to 88 atoms): 27 to 41 s each on 16 vCPUs (AMD EPYC).", "rev-vdW-DF2 force constants of an adsorbate by finite differences in the DFT code (88 atoms): 370 s on 16 vCPUs (AMD EPYC)."]}